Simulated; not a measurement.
{"material": "amorphous Mg₇₀Cu₂₁Au₉", "nominal_atomic_percent": {"Au": 9.0, "Cu": 21.0, "Mg": 70.0}, "how_its_cells_were_made": "The learned potential PET-MAD-S 1.6 cooled 6 melts of about 100 atoms (starting temperature 1400 to 1600 K) at 15 to 17 K/ps, with its pressure corrected to DFT's, to 45% of their starting temperature, and then to 300 K in a few ps. VASP, in r²SCAN at one k-point, without spin, then relaxed each glass's atoms and volume at 0 K. So fast a quench leaves more disorder than a real glass has, and the composition may really crystallise or unmix.", "cell": "Number 2 of 6. One cell's values scatter about the glass's.", "atoms_in_the_cell": {"Au": 9, "Cu": 21, "Mg": 70}, "structure": {"method": "A learned potential's quench, relaxed in r²SCAN by VASP.", "cubic_cell_side_angstrom": 12.363, "positions_angstrom": {"Au": [[3.78, 3.0, 9.07], [11.05, 11.76, 7.32], [2.53, 1.74, 6.13], [8.88, 7.8, 8.46], [5.95, 11.28, 7.4], [8.52, 10.14, 4.29], [11.87, 8.43, 1.21], [6.21, 2.27, 3.7], [0.99, 4.99, 9.48]], "Cu": [[2.09, 5.71, 4.95], [0.09, 2.42, 1.24], [8.03, 7.2, 1.75], [2.59, 10.5, 8.71], [0.3, 1.05, 11.54], [8.75, 4.9, 8.35], [1.68, 4.38, 1.39], [3.41, 5.5, 2.95], [1.27, 12.31, 7.47], [7.92, 5.08, 0.54], [11.4, 8.71, 8.37], [11.71, 4.58, 2.08], [4.64, 4.68, 7.22], [10.24, 11.14, 11.46], [11.99, 0.27, 2.43], [8.45, 1.82, 4.98], [9.81, 3.71, 5.59], [9.87, 3.62, 0.83], [3.44, 0.51, 8.51], [2.85, 6.57, 7.14], [5.18, 9.22, 4.9]], "Mg": [[10.95, 6.35, 9.56], [4.58, 7.89, 2.61], [5.72, 4.42, 11.65], [4.95, 11.18, 9.79], [2.36, 3.21, 11.48], [10.24, 1.07, 0.44], [0.76, 9.93, 6.72], [8.3, 0.31, 2.83], [3.67, 8.62, 10.6], [6.91, 9.78, 2.19], [7.41, 2.61, 1.17], [6.08, 7.44, 0.01], [0.98, 6.66, 2.71], [8.87, 2.39, 7.58], [2.17, 0.77, 1.39], [7.36, 7.53, 4.21], [3.84, 1.06, 3.94], [5.45, 0.38, 1.65], [2.56, 8.36, 4.91], [6.2, 11.7, 4.64], [11.82, 1.83, 6.22], [8.04, 6.2, 10.52], [0.78, 6.32, 11.9], [11.48, 8.8, 11.0], [4.29, 8.75, 7.57], [10.03, 10.48, 1.83], [9.39, 10.4, 9.12], [4.13, 3.78, 4.81], [8.44, 12.0, 6.54], [3.51, 6.01, 0.41], [6.41, 3.64, 8.84], [0.18, 11.08, 0.39], [1.4, 7.91, 9.05], [9.49, 6.29, 6.23], [2.17, 8.88, 0.86], [0.19, 7.01, 6.52], [1.9, 4.15, 7.04], [7.27, 0.56, 9.23], [4.13, 3.15, 1.68], [3.57, 10.64, 3.07], [6.55, 6.43, 7.78], [3.52, 11.32, 6.23], [10.27, 6.29, 0.54], [10.61, 2.4, 3.31], [1.11, 1.99, 9.08], [0.33, 9.82, 3.37], [7.12, 4.17, 5.7], [6.08, 5.18, 2.52], [11.83, 4.94, 4.7], [1.17, 12.33, 4.56], [8.7, 8.91, 12.02], [0.11, 11.09, 9.57], [9.05, 4.94, 3.14], [5.43, 1.64, 6.75], [10.27, 9.27, 6.14], [7.3, 9.14, 6.64], [10.59, 11.91, 4.56], [7.67, 11.86, 12.05], [8.66, 3.24, 10.77], [3.73, 5.7, 9.56], [5.0, 1.53, 11.14], [10.53, 0.93, 9.71], [6.7, 8.94, 9.67], [11.72, 3.61, 11.28], [10.27, 7.78, 3.37], [4.79, 6.54, 5.32], [2.51, 12.03, 10.96], [1.43, 3.04, 3.67], [11.28, 4.13, 7.86], [4.79, 10.34, 0.25]]}}, "density": {"method": "The volume that VASP's r²SCAN gave after the learned potential's quench.", "known_error": "Against 31 measured amorphous metals it was 3% high on average, and its root-mean-square error in a change was 9%.", "g_per_cm3": 4.23}, "resistivity": {"method": "Calculated by the Kubo–Greenwood formula, in r²SCAN without spin, by our plane-wave PAW DFT code, at 500 eV on a shifted 3×3×3 mesh. The formula's delta function is broadened to a half-width of 0.1 eV at 1/e of its height. The conductivity is averaged over the axes. The structure is VASP's relaxed one, with no thermal motion, so the temperature enters only by the Fermi function. Spin–orbit coupling, localisation beyond the cell, and a real sample's impurities, voids and surfaces are left out.", "known_error": "It narrowly missed our bar on 93 measured amorphous metals with under 40% of Mn, Fe and Co. It was about 10% low on average, and the root-mean-square error of the logarithm was 26% (32% among films), against 53% for one constant. By a split made afterwards, the 71 that are based on transition metals give 21% against 28%, with 83% of clearly different pairs in the right order, where our bar is 85%. All ten that measure over 300 µΩ cm came out at 0.4 to 0.7 of that. Only one of the 93 held nitrogen, and none was a boride or phosphide of an early transition metal.", "cautions": ["Some of these results are doubtful; see the notes after them."], "at_300_k_microohm_cm": 70.8, "at_other_broadenings_microohm_cm": {"0.05 eV": 71.8, "0.2 eV": 73.3, "0.4 eV": 74.3}, "notes_on_the_results": {"cautions": ["Among the 16 checked alloys that were calculated at under 100 µΩ cm, one constant did nearly as well as this method (27% against 24%), and so good a conductor can need a larger cell."]}}, "density_of_states": {"method": "Our sums over the same levels, in r²SCAN without spin, by our plane-wave PAW DFT code, each broadened by exp(−x²/s²) with s = 0.15 eV, and counting both spins.", "known_error": "It wasn't checked against measurements. A measured Sommerfeld coefficient is larger than the bare one, by the electrons' coupling to vibrations and spins.", "at_the_fermi_level_per_ev_and_atom": 0.27}, "run_times": ["r²SCAN ground state and Kubo–Greenwood sums in our DFT code (100 atoms): 182 s on 16 vCPUs (AMD EPYC)."]}